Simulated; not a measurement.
{"formula": "Li2MnIrO6", "space_group": "C2", "property": "electric field gradients and quadrupole couplings", "method": {"name": "r²SCAN+U (U = 1.7 eV on Mn)", "program": "dft", "known_error": "These runs use the DFT code's usual PAW data, as the ground state did."}, "notes": ["The gradients are for atoms at rest. Vzz is the tensor's principal value of largest size. A coupling is the size of eQVzz/h, for the isotope's tabulated quadrupole moment Q (Stone, IAEA, INDC(NDS)-0833, 2021). A site's number counts its element's sites in the structure's order.", "Spin–orbit coupling is left out, which can move the gradients at and beside Ir. In our tests it moved some heavy elements' by next to nothing, and Bi's in Bi₂Se₃ by over half.", "The gradients are those of the magnetic state, whose order, uneven filling of the orbitals or slight distortion can give a site a gradient or an asymmetry that the structure's symmetry forbids. Where it makes a site's atoms differ, the largest is given. An NQR line leaves out the hyperfine field of that order, which would split it.", "The gradient at Ir depends on how its open d shell is filled, which spin–orbit coupling, left out here, can change. In our tests on four salts of Fe with nearly degenerate d orbitals, the splittings were mostly 1.6 to 3 times too large.", "The remaining notes are on the crystal's structure and ground state.", "The magnetic orders were compared without spin–orbit coupling, which is strong on Ir, and can change which is lowest.", "r²SCAN+U can choose the wrong magnetic order, or give one to a crystal that really has none."], "caution": "Some of these results are doubtful; see the notes after them.", "values": {"sites": {"Li1": {"Vzz_1e21_V_per_m2": -0.068, "asymmetry": 0.07, "isotope": "7Li", "quadrupole_coupling_size_MHz": 0.066, "highest_NQR_line_MHz": 0.033}, "Li2": {"Vzz_1e21_V_per_m2": -0.058, "asymmetry": 0.79, "isotope": "7Li", "quadrupole_coupling_size_MHz": 0.056, "highest_NQR_line_MHz": 0.031}, "Mn": {"Vzz_1e21_V_per_m2": 0.8, "asymmetry": 0.07, "isotope": "55Mn", "quadrupole_coupling_size_MHz": 6.41, "highest_NQR_line_MHz": 1.92}, "Ir": {"Vzz_1e21_V_per_m2": 6.92, "asymmetry": 0.41, "Vzz_axis": "at 60° to its shortest bond (to O)", "isotope": "191Ir", "quadrupole_coupling_size_MHz": 137, "highest_NQR_line_MHz": 70.2}, "O1": {"Vzz_1e21_V_per_m2": 4.35, "asymmetry": 0.93, "isotope": "17O", "quadrupole_coupling_size_MHz": 2.69, "highest_NQR_line_MHz": 0.72}, "O2": {"Vzz_1e21_V_per_m2": -7.06, "asymmetry": 0.74, "isotope": "17O", "quadrupole_coupling_size_MHz": 4.37, "highest_NQR_line_MHz": 1.21}, "O3": {"Vzz_1e21_V_per_m2": 5.52, "asymmetry": 0.99, "isotope": "17O", "quadrupole_coupling_size_MHz": 3.41, "highest_NQR_line_MHz": 0.905}}}, "structure": {"cell": {"a": 4.91, "b": 8.896, "c": 4.927, "beta": 105.62}, "sites": [["Li", "2a", 0, 0, 0], ["Li", "2a", 0, 0.2981, 0], ["Mn", "2b", 0, 0.8169, 0.5], ["Ir", "2b", 0, 0.4917, 0.5], ["O", "4c", 0.2036, 0.6551, 0.7198], ["O", "4c", 0.2413, 0.9593, 0.7288], ["O", "4c", 0.2514, 0.8449, 0.2726]], "relaxed_in": "r²SCAN+U (U = 1.7 eV on Mn)", "starting_structure": "a calculated one from the Open Quantum Materials Database"}, "ground_state": {"method": "r²SCAN+U", "program": "dft", "energy_above_hull_meV_per_atom": 75, "magnetic_order": "antiferromagnetic"}, "notes_on_the_results": {"notes": ["By Löwdin's projections in the DFT code, Ir's d orbitals hold 6.58 electrons, and dxy + dx²−y² − (dxz + dyz)/2 − dz² is 0.00, with z along the axis of Vzz. These counts move charge from anions to cations, so they compare only between sites with like neighbours, and to about 0.03 electron. A positive imbalance makes Vzz more positive, but uneven p orbitals, which aren't counted, often outweigh it.", "The gradient at Ir is less sure than the known error says.", "Where the asymmetry is near 1, Vzz's sign and axis say little.", "The remaining notes are on the crystal's structure and ground state.", "The crystal has moments on Ir, which has no U, and in our tests on such compounds the gap in r²SCAN+U was typically a third of HSE06's."]}, "run_times": {"this_property": ["r²SCAN+U single point with electric field gradients (20 atoms, 225 k-points, spin-polarised): 97 s on 4 vCPUs (Intel Xeon).", "r²SCAN+U single point (20 atoms, 225 k-points, spin-polarised): 37 s on 16 vCPUs (Intel Xeon).", "Together these used 16 vCPU-minutes."]}}